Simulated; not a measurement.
{"formula": "Pd2As", "space_group": "P-62m", "property": "electron–phonon coupling and superconductivity", "method": {"name": "An attempt at harmonic phonons and their coupling to the electrons by linear response in r²SCAN, without spin–orbit coupling", "program": "dft", "known_error": "In our tests, several metals that have been made had an imaginary phonon in PBEsol, and of the 48 that didn't, three had one in r²SCAN."}, "notes": ["The remaining notes are on the crystal's structure and ground state.", "A real form can lie above another if it is made at high pressure or temperature. DFT can also misrank two forms, as r²SCAN puts rutile above anatase, and hcp Co above bcc."], "caution": "The crystal's structure or ground state is in some doubt; see the notes after the results.", "structure": {"cell": {"a": 6.662, "c": 3.663}, "sites": [["Pd", "3f", 0.3943, 0, 0], ["Pd", "3g", 0.7352, 0, 0.5], ["As", "1a", 0, 0, 0], ["As", "2d", "1/3", "2/3", 0.5]], "relaxed_in": "r²SCAN", "starting_structure": "a calculated one from the Materials Project"}, "values": {"electron_phonon_coupling_lambda": null, "superconducting_temperature_K": null}, "ground_state": {"method": "r²SCAN", "program": "dft", "energy_above_hull_meV_per_atom": 14, "magnetic_order": "none"}, "notes_on_the_results": {"notes": ["No value is given. In r²SCAN it has an imaginary harmonic phonon, of 2.7i meV at q = (0.33, 0.33, 0) in the reciprocal axes of the cell that is given. The crystal may distort, or be held by its atoms' own motion, or the functional may be wrong. A mode this small can also come from too few k-points. In that phonon, Pd has 87% of the atoms' mean square displacement and As 13%. That displacement is 100% in the plane of a and b. Of the mean square motion between Pd and its nearest neighbours (As), 38% is along the bonds and the rest across them. There were 2 runs, in which the phonons' mesh, the k-points and the Fermi surface's mesh stood for supercells of the following widths. At 13, 27 and 80 Å, some phonons came out imaginary between the calculated wavevectors. At 18, 36 and 109 Å, a calculated phonon was imaginary, at 2.7i meV. For the linear response, the crystal was first relaxed again in r²SCAN, where its volume is 0.1% smaller.", "The remaining notes are on the crystal's structure and ground state.", "Another structure of this formula, a measured one (COD 9012381) in space group Cmc2_1, lies 12 meV per atom below the crystal."]}, "run_times": {"this_property": ["r²SCAN single point, 2 runs (9 atoms): 9 s (112 k-points) and 27 s (896 k-points) on 4 vCPUs (AMD EPYC).", "r²SCAN relaxation (9 atoms, 360 k-points, 4 steps): 24 s on 4 vCPUs (AMD EPYC).", "r²SCAN DFPT electron–phonon coupling with its ground state, Boltzmann resistivity and Eliashberg equations, completed despite an imaginary phonon (9 atoms, 128 k-points, 16-point q-mesh, 3,456-point fine k- and q-mesh): 11 min on 60 vCPUs (Intel Xeon).", "r²SCAN DFPT electron–phonon coupling with its ground state, Boltzmann resistivity and Eliashberg equations, stopped early after an imaginary phonon (9 atoms, 360 k-points, 45-point q-mesh): 9.0 min on 60 vCPUs (Intel Xeon).", "Together these used 20 vCPU-hours."]}}